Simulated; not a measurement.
{"formula": "SrRhGa4", "space_group": "Cmcm", "property": "relaxed structure and formation energy", "method": {"name": "r²SCAN", "program": "dft", "known_error": "On alloys and other crystals with few anions or none in our tests, it missed measured formation enthalpies by 0.05 eV per atom and volumes by 1.5% on average. Its competing phases and elements may have used any of our builds. Put on one zero, their energies agreed within 0.13 meV per atom in nine of ten, but about one magnetic run in fifty ended in another state."}, "notes": ["A learned potential took the relaxation's first steps, and DFT finished it. No distortion of lower symmetry was looked for, except any that an order of spins or orbitals brings, so the crystal may be unstable against one.", "The hull is built from a list of measured and predicted phases of these elements, in the same method. Most of those were relaxed by a learned potential and then loosely by DFT, which in a few left the potential's cell as it was.", "In our tests the cohesive energies of 22 transition metals missed by 0.4 eV per atom on average, and a compound carries its elements' errors in proportion.", "The states at the Fermi level are averaged over about 0.1 eV.", "A label such as Ga1 counts that element's sites, in the structure's order.", "The formation energy is relative to fcc Sr (ferromagnetic in r²SCAN, unlike the real metal; the moments lower that metal by about 8 meV per Sr atom), fcc Rh and α-Ga."], "structure": {"cell": {"a": 4.265, "b": 16.224, "c": 6.709}, "sites": [["Sr", "4c", 0, 0.381, 0.25], ["Rh", "4c", 0, 0.7219, 0.25], ["Ga", "4a", 0, 0, 0], ["Ga", "4c", 0, 0.5714, 0.25], ["Ga", "8f", 0, 0.187, 0.0541]], "relaxed_in": "r²SCAN", "before_relaxation": {"source": "a calculated one from the Alexandria database", "space_group": "Cmcm", "cell": {"a": 4.324, "b": 16.343, "c": 6.751}, "sites": [["Sr", "4c", 0, 0.3802, 0.25], ["Rh", "4c", 0, 0.7217, 0.25], ["Ga", "4a", 0, 0, 0], ["Ga", "4c", 0, 0.5708, 0.25], ["Ga", "8f", 0, 0.1855, 0.0533]]}}, "values": {"formation_energy_eV_per_atom": -0.508, "energy_above_hull_meV_per_atom": 90, "cohesive_energy_eV_per_atom": 3.61, "band_gap_eV": 0.0, "states_at_fermi_level_per_eV_per_atom": 0.39, "unenhanced_sommerfeld_coefficient_mJ_per_K2_per_mol_of_atoms": 0.93, "density_g_per_cm3": 6.72, "volume_Å3_per_atom": 19.34, "magnetic_order": "none", "dimensions_of_bonding": 3, "is_polar": false, "nearest_neighbours_Å": {"Rh–Ga": 2.44, "Ga–Ga": 2.63, "Sr–Ga": 3.09}, "neighbours": {"Sr": "13 Ga at 3.09 to 3.44 Å and 2 Rh at 3.35 Å", "Rh": "7 Ga (1 at 2.44, 2 at 2.52 and 4 at 2.57 Å) and 2 Sr at 3.35 Å", "Ga1": "6 Ga (4 at 2.95 and 2 at 3.06 Å) and 4 Sr at 3.33 Å", "Ga2": "1 Rh at 2.44 Å, 8 Ga (4 at 2.95 and 4 at 3.13 Å) and 3 Sr (1 at 3.09 and 2 at 3.44 Å) [distorted cuboctahedron]", "Ga3": "3 Rh (1 at 2.52 and 2 at 2.57 Å), 6 Ga (1 at 2.63 and 5 at 3.04 to 3.13 Å) and 3 Sr (2 at 3.15 and 1 at 3.41 Å)"}, "lowest_mixture_of_other_formulas": [{"formula": "Rh3Ga5", "space_group": "P-1", "share_of_atoms": 0.444, "formation_energy_eV_per_atom": -0.633, "structure_is_from": "the Materials Project"}, {"formula": "SrGa2", "space_group": "P6/mmm", "share_of_atoms": 0.417, "formation_energy_eV_per_atom": -0.602, "structure_is_from": "the Materials Project"}, {"formula": "SrGa4", "space_group": "I4/mmm", "share_of_atoms": 0.139, "formation_energy_eV_per_atom": -0.479, "structure_is_from": "the Materials Project"}], "energy_above_that_mixture_meV_per_atom": 90}, "notes_on_the_results": {"notes": ["Another structure of this formula, one from Alexandria in space group Pmma, lies 48 meV per atom below the crystal. That structure has a formation energy of −0.557 eV per atom and 19.4 Å³ per atom, and is listed with 12 atoms in its primitive cell. On its own mesh of k-points, that structure's gap is zero in r²SCAN.", "No lower state came from starting with parallel or opposed spins."]}, "run_times": {"relaxation_and_ground_state": ["The learned potential PET-MAD, first guess at the structure, which DFT may not use (12 atoms): 9 s on 4 vCPUs (AMD EPYC).", "r²SCAN single point, 7 runs (12 atoms): from 6 s (160 k-points, light settings) to 36 s (48 k-points, spin-polarised) on 4 vCPUs, summing to 1.8 min.", "r²SCAN single point, 4 runs (24 atoms, spin-polarised, light settings): from 15 s (80 k-points) to 48 s (96 k-points) on 16 vCPUs (Intel Xeon), summing to 1.9 min.", "r²SCAN relaxation, 2 runs (12 atoms): 15 s (162 k-points, 5 steps) and 26 s (360 k-points, 4 steps) on 16 vCPUs (Intel Xeon).", "r²SCAN single point with band energies (12 atoms, 200 k-points, bands at 186 k-points): 18 s on 16 vCPUs (Intel Xeon).", "Together these used 53 vCPU-minutes."]}}